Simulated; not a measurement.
{"formula": "C6H4Ag2N8", "space_group": "Pna2_1", "property": "band gap under pressure", "method": {"name": "r²SCAN+rVV10, from cells of slightly less and more volume with the shape and atoms relaxed, at 0 K", "program": "dft", "known_error": "In our tests of r²SCAN on nine mostly stiff crystals without moments, the gap's dE/d ln V was on average 1.0 eV from the measured one and its dE/dP 7 meV per GPa, though a soft crystal's error per GPa can be many times that."}, "notes": ["The remaining notes are on the crystal's structure and ground state.", "r²SCAN makes azides too stable beside N₂. So an azide can seem stable though the real one would release energy by giving off N₂.", "The gap in r²SCAN+rVV10 is typically 20 to 30% too narrow, by our tests."], "caution": "The crystal's structure or ground state is in some doubt; see the notes after the results.", "structure": {"cell": {"a": 12.65, "b": 3.493, "c": 19.871}, "sites": [["Ag", "4a", 0.1447, 0.1579, 0], ["Ag", "4a", 0.15, 0.7929, 0.3896], ["C", "4a", 0.1386, 0.6438, 0.6753], ["C", "4a", 0.1427, 0.3927, 0.7907], ["C", "4a", 0.1543, 0.9729, 0.1542], ["C", "4a", 0.1883, 0.7113, 0.6145], ["C", "4a", 0.1969, 0.9052, 0.2173], ["C", "4a", 0.1964, 0.4846, 0.7281], ["N", "4a", 0.0079, 0.6694, 0.0359], ["N", "4a", 0.0194, 0.2742, 0.8595], ["N", "4a", 0.0374, 0.3787, 0.7966], ["N", "4a", 0.0693, 0.305, 0.5036], ["N", "4a", 0.1101, 0.2265, 0.8917], ["N", "4a", 0.1491, 0.2803, 0.4725], ["N", "4a", 0.1889, 0.2986, 0.8491], ["N", "4a", 0.2103, 0.1219, 0.1032], ["H", "4a", 0.0558, 0.7122, 0.6817], ["H", "4a", 0.0734, 0.8957, 0.1426], ["H", "4a", 0.1461, 0.8384, 0.573], ["H", "4a", 0.1472, 0.7795, 0.2559]], "relaxed_in": "r²SCAN+rVV10", "starting_structure": "a measured one from the Crystallography Open Database"}, "values": {"gap_slope_with_pressure_meV_per_GPa": -83.7, "gap_slope_with_log_volume_eV": 1.91, "least_direct_gap_slope_with_log_volume_eV": 2.14, "hydrostatic_bulk_modulus_GPa": 22.8}, "ground_state": {"method": "r²SCAN+rVV10", "program": "dft", "energy_above_hull_meV_per_atom": 359, "band_gap_eV": 1.9, "magnetic_order": "none"}, "notes_on_the_results": {"notes": ["With 2% less and more volume (steps of 0.02 in ln V), and the shape and atoms relaxed, the pressure changes by +0.50 and −0.42 GPa, which is a bulk modulus of 22.8 GPa. Each 1% of volume changes a by 0.18%, b by 0.84% and c by −0.02%.", "The r²SCAN+rVV10 gap changes by −40 meV when squeezed and by +36 meV when stretched, so dE/d ln V is 1.91 eV and dE/dP is −83.7 meV per GPa.", "The least direct gap changes by −44 meV when squeezed and by +42 meV when stretched, so its dE/d ln V is 2.14 eV and its dE/dP is −93.9 meV per GPa.", "The remaining notes are on the crystal's structure and ground state.", "Its volume ends 5% smaller than in the measured structure from which it began."]}, "run_times": {"this_property": ["r²SCAN+rVV10 relaxation in a fixed cell, 8 runs (80 atoms, 54 k-points): from 68 s (6 steps) to 6.4 min (9 steps) on 16 vCPUs, summing to 26 min.", "r²SCAN+rVV10 single point with band energies, 3 runs (80 atoms, 12 k-points, bands at 21 k-points): 41 to 50 s each on 16 vCPUs (Intel Xeon), summing to 2.2 min.", "Together these used 7.4 vCPU-hours."]}}